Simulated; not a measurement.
{"formula": "Ca5Si2Sb", "space_group": "I4/mcm", "property": "orbital make-up of the electronic states", "method": {"name": "r²SCAN, with Löwdin's projections of the states", "program": "our DFT code", "known_error": "In our tests on 61 crystals, our DFT code and VASP agreed within 0.05 eV on a centre and 1 point on a share nine times in ten, but another choice of orbitals often changes a share by 10 to 60% of itself, and typically moves a centre by 0.1 eV, or by 0.3 for an early metal's d and 0.7 for a metal's p."}, "notes": ["Our DFT code projects the states on free atoms' orbitals, made orthogonal by Löwdin's method, and our own script averages over energy, so counts and shares are approximate.", "A shell's centre is the mean energy of the middle 80% of its filled states, over all its element's atoms, and its marks are the means around their 10% and 90% points. Its count includes its share of the bonds, so a formally empty shell has one too.", "Energies are from the valence-band top, and states are counted down to −17 eV. A shell may have gaps between its marks, so its centre is a mean and needn't be a level. Weight in a distant band can pull a mark far out, and the centre too.", "The shares of the highest filled and the lowest empty state are means over any states that are degenerate with them. Those within 0.3 eV can differ, since a flatter band nearby can outweigh that state.", "The rest of the states lies in shells that aren't named, such as most elements' outer s, or in no orbital, as between the atoms. Most metals' empty p shells aren't projected on, so their neighbours' counts and shares take in part of that weight.", "The empty d shell of Ca is projected on for the shares, and not for the counts.", "The d shell of Ca is wide enough to take in part of the neighbours' states, so its weight in the filled states can be too high.", "These states are calculated without spin–orbit coupling, which would split Sb 5p.", "The remaining notes are on the crystal's structure and ground state.", "r²SCAN can choose the wrong magnetic order, or give one to a crystal that really has none."], "caution": "The crystal's structure or ground state is in some doubt; see the notes after the results.", "values": {"filled_shells": {"Si 3p": {"electrons_per_atom": 4.1, "centre_eV": -1.92, "lower_mark_eV": -4.1, "upper_mark_eV": -0.7}, "Sb 5s": {"electrons_per_atom": 1.8, "centre_eV": -9.46, "lower_mark_eV": -9.6, "upper_mark_eV": -8.3}, "Sb 5p": {"electrons_per_atom": 4.9, "centre_eV": -2.61, "lower_mark_eV": -3.5, "upper_mark_eV": -1.6}}, "shares_within_0.3_eV_of_the_valence_band_top_percent": {"Ca 3d": 56, "Sb 5p": 8, "Si 3p": 6, "the rest": 29}, "shares_within_0.3_eV_of_the_conduction_band_bottom_percent": {"Ca 3d": 62, "Si 3p": 4, "Sb 5p": 2, "Sb 5s": 1, "the rest": 31}, "shares_of_the_highest_filled_state_percent": {"Ca 3d": 60, "Sb 5p": 7, "Si 3p": 6, "the rest": 26}, "shares_of_the_lowest_empty_state_percent": {"Ca 3d": 74, "Si 3p": 1, "the rest": 24}}, "structure": {"cell": {"a": 7.772, "c": 14.745}, "sites": [["Ca", "4c", 0, 0, 0], ["Ca", "16l", 0.1706, 0.6706, 0.1395], ["Si", "8h", 0.3859, 0.8859, 0], ["Sb", "4a", 0, 0, 0.25]], "relaxed_in": "r²SCAN", "starting_structure": "a calculated one from the Alexandria database"}, "ground_state": {"method": "r²SCAN", "program": "our DFT code", "energy_above_hull_meV_per_atom": 0, "magnetic_order": "antiferromagnetic"}, "notes_on_the_results": {"notes": ["The remaining notes are on the crystal's structure and ground state.", "Each spin is spread over several atoms or lies between them. The spin density's absolute value adds up to 0.86 μB per formula unit, and the moments within atomic spheres, without their signs, to 0.19. The state that counts as parallel spins has a net moment of 0.96 μB per formula unit.", "The ground state's band edges weren't searched for again with spin–orbit coupling, so its gap with that may be too wide."]}, "run_times": {"this_property": ["Our DFT code, r²SCAN single point with density of states, 2 runs (32 atoms, 5×5×5 k-mesh, 8×8×8 k-mesh for the density of states, spin-polarised): 15 to 16 min each on 16 vCPUs (Intel Xeon).", "Of these, the runs added for the analysis of the shells (methods run: r²SCAN) used 4.0 vCPU-hours.", "A calculation may also rest on runs that weren't added for it."]}}